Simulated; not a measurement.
{"formula": "ZrTaIr6", "space_group": "P4/mmm", "property": "electric field gradients and quadrupole couplings", "method": {"name": "r²SCAN", "program": "dft", "known_error": "These runs use's own PAW data, which differ from the ground state's."}, "notes": ["The gradients are for atoms at rest. Vzz is the tensor's principal value of largest size. A coupling is the size of eQVzz/h, for the isotope's tabulated quadrupole moment Q (Stone, IAEA, INDC(NDS)-0833, 2021). A site's number counts its element's sites in the structure's order.", "Spin–orbit coupling is left out, which can move the gradients at and beside Ta and Ir. In our tests it moved some heavy elements' by next to nothing, and Bi's in Bi₂Se₃ by over half."], "caution": "Some of these results are doubtful; see the notes after them.", "structure": {"cell": {"a": 5.557, "c": 3.92}, "sites": [["Zr", "1a", 0, 0, 0], ["Ta", "1c", 0.5, 0.5, 0], ["Ir", "2f", 0, 0.5, 0], ["Ir", "4k", 0.2552, 0.2552, 0.5]], "relaxed_in": "r²SCAN", "starting_structure": "a guess, made by putting other elements into another crystal's structure, and relaxing or resizing it with learned potentials"}, "values": {"sites": {"Zr": {"Vzz_1e21_V_per_m2": null}, "Ta": {"Vzz_1e21_V_per_m2": null}, "Ir1": {"Vzz_1e21_V_per_m2": 3.43, "asymmetry": 0.78, "Vzz_axis": "at right angles to c (towards a neighbouring Zr)", "isotope": "191Ir", "quadrupole_coupling_size_MHz": 67.7, "highest_NQR_line_MHz": 37.1}, "Ir2": {"Vzz_1e21_V_per_m2": -3.19, "asymmetry": 0.18, "Vzz_axis": "at right angles to c", "isotope": "191Ir", "quadrupole_coupling_size_MHz": 63.0, "highest_NQR_line_MHz": 31.6}}}, "ground_state": {"method": "r²SCAN", "program": "dft", "energy_above_hull_meV_per_atom": 0, "magnetic_order": "none"}, "notes_on_the_results": {"notes": ["In 10²¹ V/m², Vzz comes out as −0.18 (asymmetry 0.00) at Zr and +0.44 (asymmetry 0.00) at Ta. That isn't given as a value, since it changes much with the k-points.", "At Ir1, a coarser mesh of k-points changes the gradient by 7%.", "At Ir2, a coarser mesh of k-points changes the gradient by 6%.", "By Löwdin's projections in the DFT code, Ir1's d orbitals hold 7.91 electrons, and dxy + dx²−y² − (dxz + dyz)/2 − dz² is −0.07, with z along the axis of Vzz; Ir2's d orbitals hold 7.91 electrons, and dxy + dx²−y² − (dxz + dyz)/2 − dz² is +0.05, with z along the axis of Vzz. These counts move charge from anions to cations, so they compare only between sites with like neighbours, and to about 0.03 electron. A positive imbalance makes Vzz more positive, but uneven p orbitals, which aren't counted, often outweigh it.", "The gradient at Ir1 and Ir2 is less sure than the known error says.", "The remaining notes are on the crystal's structure and ground state.", "An estimate puts this formula's other structure higher. It rests on a stored DFT result in the DFT code's r²SCAN."]}, "run_times": {"this_property": ["r²SCAN single point with electric field gradients (8 atoms, 3,328 k-points): 3.0 min on 4 vCPUs (Intel Xeon).", "r²SCAN single point with electric field gradients on a coarser k-mesh as a check (8 atoms, 1,568 k-points): 41 s on 4 vCPUs (Intel Xeon).", "r²SCAN single point (8 atoms, 784 k-points): 26 s on 4 vCPUs (AMD EPYC).", "Together these used 17 vCPU-minutes."]}}